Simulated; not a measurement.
{"formula": "ZrNiRhAu", "space_group": "Pmmm", "property": "electric field gradients and quadrupole couplings", "method": {"name": "r²SCAN", "program": "our DFT code", "known_error": "These runs use's own PAW data, which differ from the ground state's."}, "notes": ["The gradients are for atoms at rest. Vzz is the tensor's principal value of largest size. A coupling is the size of eQVzz/h, for the isotope's tabulated quadrupole moment Q (Stone, IAEA, INDC(NDS)-0833, 2021).", "Spin–orbit coupling is left out, which can move the gradients at and beside Au. In our tests it moved some heavy elements' by next to nothing, and Bi's in Bi₂Se₃ by over half."], "caution": "Some of these results are doubtful; see the notes after them.", "structure": {"cell": {"a": 3.732, "b": 3.929, "c": 4.172}, "sites": [["Zr", "1a", 0, 0, 0], ["Ni", "1d", 0.5, 0, 0.5], ["Rh", "1f", 0.5, 0.5, 0], ["Au", "1g", 0, 0.5, 0.5]], "relaxed_in": "r²SCAN", "starting_structure": "a calculated one from the Alexandria database"}, "values": {"sites": {"Zr": {"Vzz_1e21_V_per_m2": -0.9, "asymmetry": 0.73, "isotope": "91Zr", "quadrupole_coupling_size_MHz": 3.85, "highest_NQR_line_MHz": 1.06}, "Ni": {"Vzz_1e21_V_per_m2": -2.77, "asymmetry": 0.56, "isotope": "61Ni", "quadrupole_coupling_size_MHz": 10.8, "highest_NQR_line_MHz": 5.69}, "Rh": {"Vzz_1e21_V_per_m2": -9.37, "asymmetry": 0.34}, "Au": {"Vzz_1e21_V_per_m2": 9.93, "asymmetry": 0.3, "Vzz_axis": "along b", "isotope": "197Au", "quadrupole_coupling_size_MHz": 131, "highest_NQR_line_MHz": 66.6}}}, "ground_state": {"method": "r²SCAN", "program": "our DFT code", "energy_above_hull_meV_per_atom": 21, "magnetic_order": "none"}, "notes_on_the_results": {"notes": ["By Löwdin's projections in our DFT code, Au's d orbitals hold 9.54 electrons, and dxy + dx²−y² − (dxz + dyz)/2 − dz² is +0.02, with z along the axis of Vzz. These counts move charge from anions to cations, so they compare only between sites with like neighbours, and to about 0.03 electron. A positive imbalance makes Vzz more positive, but uneven p orbitals, which aren't counted, often outweigh it.", "The gradient at Au is less sure than the known error says. Those of linear gold(I) were 11 to 38% too small, and those of square-planar gold(III) up to 1.9 mm/s off, most of all where the measured one is near zero.", "The gradient at Ni is less sure than the known error says. In our repeats of gradients over 0.3 × 10²¹ V/m² that passed our other checks, our DFT code's and VASP's sizes differed by over a quarter at 17 of 48 sites of Ni, against 4% of the sites of most other elements.", "At Zr, Ni and Rh, a coarser mesh of k-points may change the gradient by up to a quarter, or by 0.04 × 10²¹ V/m² where it is small."]}, "run_times": {"this_property": ["Our DFT code, r²SCAN single point with electric field gradients (4 atoms, 15,960 k-points): 4.7 min on 4 vCPUs (Intel Xeon).", "Our DFT code, r²SCAN single point with electric field gradients on a coarser k-mesh as a check (4 atoms, 6,240 k-points): 40 s on 4 vCPUs (Intel Xeon).", "Our DFT code, r²SCAN single point (4 atoms, 3,432 k-points): 51 s on 4 vCPUs (AMD EPYC).", "Together these used 25 vCPU-minutes."]}}